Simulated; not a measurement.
{"formula": "K2NaLaBr6", "space_group": "P2_1/c", "property": "orbital make-up of the electronic states", "method": {"name": "r²SCAN+rVV10, with Löwdin's projections of the states", "program": "our DFT code", "known_error": "In our tests on 61 crystals, our DFT code and VASP agreed within 0.05 eV on a centre and 1 point on a share nine times in ten, but another choice of orbitals often changes a share by 10 to 60% of itself, and typically moves a centre by 0.1 eV, or by 0.3 for an early metal's d and 0.7 for a metal's p."}, "notes": ["Our DFT code projects the states on free atoms' orbitals, made orthogonal by Löwdin's method, and our own script averages over energy, so counts and shares are approximate.", "A shell's centre is the mean energy of the middle 80% of its filled states, over all its element's atoms, and its marks are the means around their 10% and 90% points. Its count includes its share of the bonds, so a formally empty shell has one too.", "Energies are from the valence-band top, and states are counted down to −12 eV, or −17 for K 3p, La 5d and Br 4p. A shell may have gaps between its marks, so its centre is a mean and needn't be a level. Weight in a distant band can pull a mark far out, and the centre too.", "The shares of the highest filled and the lowest empty state are means over any states that are degenerate with them. Those within 0.3 eV can differ, since a flatter band nearby can outweigh that state.", "The rest of the states lies in shells that aren't named, such as most elements' outer s, or in no orbital, as between the atoms. Most metals' empty p shells aren't projected on, so their neighbours' counts and shares take in part of that weight.", "The d shell of La is wide enough to take in part of the neighbours' states, so its weight in the filled states can be too high.", "The f shell of La is empty in the free atom, so its count is mixed in from other states, and its weight in the filled states depends much on the projection.", "r²SCAN puts the empty f levels of La too low, so their share of the lowest empty states can be too high.", "These states are calculated without spin–orbit coupling, which would split Br 4p.", "The remaining notes are on the crystal's structure and ground state.", "The gap of a halide in r²SCAN+rVV10 is typically 25 to 35% too narrow, by our tests."], "structure": {"cell": {"a": 7.494, "b": 8.16, "c": 13.121, "beta": 123.16}, "sites": [["K", "4e", 0.2098, 0.0907, 0.7459], ["Na", "2a", 0, 0, 0], ["La", "2d", 0.5, 0, 0.5], ["Br", "4e", 0.1213, 0.1888, 0.4408], ["Br", "4e", 0.2586, 0.6925, 0.4385], ["Br", "4e", 0.3721, 0.0375, 0.2468]], "relaxed_in": "r²SCAN+rVV10", "starting_structure": "a calculated one from the Alexandria database"}, "values": {"filled_shells": {"K 3p": {"electrons_per_atom": 6.0, "centre_eV": -11.53, "lower_mark_eV": -11.6, "upper_mark_eV": -11.5}, "La 5d": {"electrons_per_atom": 1.6, "centre_eV": null, "lower_mark_eV": null, "upper_mark_eV": -0.7}, "La 4f": {"electrons_per_atom": 0.2, "centre_eV": -0.45, "lower_mark_eV": -1.1, "upper_mark_eV": -0.1}, "Br 4p": {"electrons_per_atom": 5.6, "centre_eV": -0.78, "lower_mark_eV": -1.7, "upper_mark_eV": -0.1}}, "shares_within_0.3_eV_of_the_valence_band_top_percent": {"Br 4p": 98, "La 4f": 1, "the rest": 1}, "shares_within_0.3_eV_of_the_conduction_band_bottom_percent": {"La 4f": 97, "Br 4p": 1, "the rest": 1}, "shares_of_the_highest_filled_state_percent": {"Br 4p": 96, "La 4f": 3, "the rest": 1}, "shares_of_the_lowest_empty_state_percent": {"La 4f": 99, "the rest": 1}}, "ground_state": {"method": "r²SCAN+rVV10", "program": "our DFT code", "energy_above_hull_meV_per_atom": 43, "magnetic_order": "none"}, "notes_on_the_results": {"notes": ["Part of La 5d lies far down, among the s bands, which pull its lower mark down to −12.7 eV, and can pull its centre too, which comes out at −2.42 eV, so neither is given as a value.", "The highest energy at which K 3p holds most of the states is −11.42 eV, and the next band begins 9.40 eV above that."]}, "run_times": {"this_property": ["Our DFT code, r²SCAN+rVV10 single point with density of states (20 atoms, 36 k-points, 280-point k-mesh for the density of states): 1.7 min on 16 vCPUs (Intel Xeon)."]}}